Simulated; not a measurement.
{"formula": "MgNi2TeO6", "space_group": "P2_1/c", "property": "altermagnetism and spin splitting", "method": {"name": "r²SCAN+U (U = 2.4 eV on Ni)", "program": "dft", "known_error": "Its classing of a given order agreed with a second analysis for all 137 antiferromagnets in our tests, so it is as sure as the calculated order and structure."}, "notes": ["The values leave out spin–orbit coupling.", "The remaining notes are on the crystal's structure and ground state.", "In our tests on oxides of divalent Mn or Ni, the gap in r²SCAN with a U was mostly too narrow, by up to 1.8 eV.", "r²SCAN+U can choose the wrong magnetic order, or give one to a crystal that really has none."], "values": {"is_altermagnet": false, "largest_spin_moment_within_a_sphere_μB": 1.69, "best_other_order_less_best_altermagnet_meV_per_magnetic_atom": -3.2}, "structure": {"cell": {"a": 5.149, "b": 5.248, "c": 9.221, "beta": 123.11}, "sites": [["Mg", "2a", 0, 0, 0], ["Ni", "4e", 0.2022, 0.0445, 0.7055], ["Te", "2d", 0.5, 0, 0.5], ["O", "4e", 0.1476, 0.1799, 0.4672], ["O", "4e", 0.2185, 0.7115, 0.3947], ["O", "4e", 0.4111, 0.1039, 0.277]], "relaxed_in": "r²SCAN+U (U = 2.4 eV on Ni)", "starting_structure": "a calculated one from the Alexandria database"}, "ground_state": {"method": "r²SCAN+U", "program": "dft", "energy_above_hull_meV_per_atom": 68, "magnetic_order": "antiferromagnetic"}, "notes_on_the_results": {"notes": ["In the calculated order, spins are opposed in all of the Ni–Ni pairs at 3.21 Å and in all at 3.71 Å. The real crystal's pattern can be another.", "It isn't an altermagnet, since an inversion takes one spin's atoms to the other's, which makes the two spins' bands the same at every k-point. Of the orders that were searched, the best altermagnet lies 3.2 meV per Ni higher. That compares the best order of each sort on the structure and k-points of the search's rougher runs, and so leaves out what each gains by relaxing.", "The remaining notes are on the crystal's structure and ground state.", "The crystal lies 68 meV per atom above another structure of this formula, one from our own calculations in space group R3."]}}